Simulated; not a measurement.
{"formula": "RbYNiCl6", "space_group": "P312", "property": "magnetic ground state among collinear orders", "method": {"name": "r²SCAN+U+rVV10 (U = 2.4 eV on Ni)", "program": "dft", "known_error": "On oxides and halides with a U in our tests, it told rightly whether a magnet has a net moment or is an antiferromagnet in 158 of 184, missed measured ordered moments by 0.3 μB on average, and gave an order to 10 of 11 that really have none. Its competing phases and elements may have used any of our builds. Put on one zero, their energies agreed within 0.13 meV per atom in nine of ten, but about one magnetic run in fifty ended in another state."}, "notes": ["The moments are spins alone, and a site's is that within a sphere whose radius is about 0.4 of its atom's shortest bond.", "In our tests on five chlorides and bromides, the gap in r²SCAN with a U was up to 1.5 eV too narrow."], "caution": "Some of these results are doubtful; see the notes after them.", "values": {"magnetic_order": "ferromagnetic", "kind_of_order_is_decided_in_this_method": false, "net_moment_μB_per_formula_unit": 2.0, "magnetisation_T": 0.087, "site_moments_μB": {"Ni": 1.69, "Cl": 0.04}}, "structure": {"cell": {"a": 6.553, "c": 7.191}, "sites": [["Rb", "1a", 0, 0, 0], ["Y", "1d", "1/3", "2/3", 0.5], ["Ni", "1f", "2/3", "1/3", 0.5], ["Cl", "6l", 0.3786, 0.0241, 0.3004]], "relaxed_in": "r²SCAN+U+rVV10 (U = 2.4 eV on Ni)", "starting_structure": "a calculated one from the Alexandria database"}, "ground_state": {"method": "r²SCAN+U+rVV10", "program": "dft", "energy_above_hull_meV_per_atom": 50}, "notes_on_the_results": {"notes": ["The lowest orders that were compared lie within 1 meV per magnetic atom of each other, so in this method the crystal would order only below about 10 K, if at all, unless other pairs of spins couple more strongly.", "The magnetic order is undecided, since the lowest states are too close to rank with confidence. One of them has opposed spins and no net moment, and the values are for another.", "This is the lowest state found from five collinear starts. With the full k-points, and relaxed only where that promised a gain, the best other state, in which the share of Ni–Ni pairs that are opposed is none at 6.55 Å and all at 7.19 Å, lies within 0.1 meV per Ni of it."]}}